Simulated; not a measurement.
{"formula": "UO2Cl2", "space_group": "Pnma", "property": "point defect", "of": {"defect": "interstitial O"}, "method": {"name": "r²SCAN supercell at one k-point, searched from several starting structures in PBEsol, corrected for its size, and set against HSE06's band edges", "program": "VASP 6.6.1, with our DFT code for the band edges and the permittivity, and pydefect 0.10.1 for the correction"}, "notes": ["Charges from +4 to −2 were calculated, in a supercell of 60 atoms whose images lie 10.3 Å apart. There, at one mean-value k-point, away from Γ, VASP relaxed 24 defect structures with PBEsol, and then, with r²SCAN, the best at each charge that the defect held. A relaxation stops, often at its first step in the second functional, once it is predicted to gain under 4 meV more in the first or 8 meV in the second, and that gain is counted. One that runs out of steps may have up to 50 meV left. The size correction (after Kumagai and Oba) uses a static permittivity of 5.3 to 14.3 by axis.", "The band edges are HSE06's, by our DFT code, 3.4 eV apart. Aligned by the mean electrostatic potential, HSE06's valence-band top lies 0.46 eV below r²SCAN's, and its conduction-band bottom 0.84 eV above r²SCAN's, whose gap is 2.14 eV with the supercell's settings. These values leave out spin–orbit coupling, which narrows the ground state's gap by 0.34 eV. Unless it is said below, a deep level stays put while those edges move, so its depth changes by that edge's shift.", "Each charge's spin was chosen at a k-point that splits degenerate levels, and in PBEsol unless another came close there, so a higher one may be the true one. Only its likeliest places were calculated, so a lower one may have been missed. Only the nearest neighbours are listed, so longer bonds may be left out.", "The remaining notes are on the crystal's structure and ground state.", "Where empty 5f levels set the gap, that in r²SCAN can be far narrower than a hybrid functional's, and we haven't tested it against measurement.", "With spin–orbit coupling a gap in r²SCAN is usually too narrow, so it needn't be nearer the real one than the gap without."], "caution": "Some of these results are doubtful; see the notes after them.", "values": {"stable_charges": null, "transition_levels": null, "formation_energy_with_fermi_level_at_valence_band_top_eV": null, "formation_energy_with_fermi_level_in_mid_gap_eV": null}, "structure": {"cell": {"a": 5.792, "b": 8.471, "c": 8.79}, "sites": [["U", "4c", 0.0665, 0.25, 0.0699], ["O", "4c", 0.2999, 0.25, 0.9449], ["O", "4c", 0.3334, 0.25, 0.2908], ["Cl", "8d", 0.1824, 0.558, 0.1256]], "relaxed_in": "r²SCAN", "starting_structure": "a measured one from the Crystallography Open Database"}, "ground_state": {"method": "r²SCAN", "program": "our DFT code", "energy_above_hull_meV_per_atom": 0, "magnetic_order": "none"}, "notes_on_the_results": {"notes": ["The defect's levels aren't settled, since at a charge of +4 the whole cell rearranged. Started from the same rearrangement, the perfect supercell gains nothing that matters in PBEsol, so the rearrangement is the defect's own, and reaches too far for this cell.", "The study goes on without counting those runs of the defect, so none of the numbers below is settled. As the Fermi level rises through the gap, the defect's charge goes from +2 to +1, then 0, then −2. (+2/+1) lies 0.40 eV above the valence-band top and 3.03 eV below the conduction-band bottom. (+1/0) lies 0.85 eV above the valence-band top and 2.58 eV below the conduction-band bottom. (0/−2) lies 2.36 eV above the valence-band top and 1.08 eV below the conduction-band bottom. It takes more than one electron at once (negative U), and there the charge −1 lies 0.55 eV higher.", "At a charge of −2, it has 2 U at 1.94 to 2.29 Å and 1 O at 2.35 Å, and one O atom has moved 1.2 Å away from it. At a charge of 0, it has 1 Cl at 1.65 Å. At a charge of +1, with one unpaired electron and 57% of the atoms' spin on one O, it has 1 Cl at 1.58 Å. At a charge of +2, it has 2 Cl at 1.71 to 1.81 Å, and 2 Cl atoms have moved 1.3 Å off their sites.", "Formation energy, not settled: 2.63 eV with the Fermi level in mid-gap (1.38 eV at the valence-band top and 0.48 eV at the conduction-band bottom), with a chemical potential, counted from the element at 0 K, of −1.55 eV for O, in equilibrium with solid U₁₃O₃₄ from the Materials Project and solid UO₂Cl (structure by analogy). By these energies the crystal can't form from Cl₂ and O₂ at 1000 K and 1 bar (−1.20 eV for Cl and −1.10 eV for O), so the growth that needs the least of those gases is taken, whether or not it is the best. Under the conditions that favour it least, it costs 0.07 eV more.", "At a charge of +1 the defect can capture an electron from the conduction-band bottom, which frees 2.58 eV. Its luminescence isn't settled, since its levels aren't, so these numbers are only for information. The atoms then move, by 4.8 amu^½ Å in mass-weighted distance, and give 0.94 eV to phonons, so the emission peaks at 1.65 eV. Of that relaxation, 0.22 eV is the correction for the cell's size, mostly for the ions' polarisation beyond it. The motion and its forces are only those within the cell. By the forces that set off that motion, the phonons' mean energy is 36 meV, and so the Huang–Rhys factor is 26. That makes the band 0.43 eV wide at half its height in the cold, and 0.56 eV at 300 K. The two states' parabolas cross 0.73 eV up, which is the classical barrier to capture without light. Any error in HSE06's gap passes into these energies.", "At a charge of +4 and +2 at least one starting structure didn't settle, or rearranged the whole cell, and is left out. Much of the conduction-band bottom lies on U, whose 5f levels r²SCAN misplaces, so the defect's levels are less sure than usual.", "These further numbers aren't settled. Another state at a charge of +4 isn't counted, since the whole cell rearranged. If it is counted, then by r²SCAN's own states, at +4, +3, +2, +1, 0, −1 and −2, (+4/+2) lies 0.02 eV above the valence-band top."], "on_the_method": {"known_error": "This sort of defect wasn't checked systematically, but donors' levels deeper than 0.1 eV were 0.4 eV from measured ones on average, and anion vacancies' 0.6 eV; formation energies were 0.5 eV off for Schottky and Frenkel pairs, nearly all in halides, and a like calculation of neutral oxygen vacancies was 0.8 eV off."}}, "run_times": {"this_property": ["Our DFT code, r²SCAN single point (20 atoms, 24 k-points): 41 s on 4 vCPUs (AMD EPYC).", "Our DFT code, HSE06 single point with band energies (20 atoms, 36 k-points, bands at 3 k-points): 5.5 min on 16 vCPUs (Intel Xeon).", "Our DFT code, r²SCAN single point with band energies (20 atoms, 54 k-points, bands at 4 k-points): 10 s on 4 vCPUs (AMD EPYC).", "Our DFT code, r²SCAN DFPT Γ-point phonons, permittivity and Born charges with their ground state (20 atoms, 54 k-points, 96-point k-mesh for the field's response in a reduced basis): 18 min on 16 vCPUs (Intel Xeon).", "pydefect, finite-size charge corrections, 26 runs: 2 to 3 s each on 4 vCPUs, summing to 62 s.", "Its runs, timed or not, include those on the perfect crystal, and any on an element, but not those behind its hull of competing phases."]}}